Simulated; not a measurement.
{"formula": "ZrGe", "space_group": "Pnma", "property": "thermal expansion", "method": {"name": "the quasi-harmonic approximation to first order (Grüneisen's relation), by finite displacements in r²SCAN", "program": "The DFT code for the forces and stresses, with our own scripts for the phonons and their sums", "known_error": "In our test of r²SCAN on 24 metals, mostly elements, the mean coefficient near 300 K was typically 10% from the measured one, and nine in ten were within 27%, while along an axis r²SCAN and PBEsol differed by up to 7 × 10⁻⁶/K in seven metals, and by 17 in a layered one."}, "notes": ["The phonons are frozen waves at 4 special wavevectors, in supercells of up to 16 atoms, with the crystal pulled and pushed by up to 0.8%.", "The modes and the stiffness are kept as at 0 K, so above 300 K a real crystal's coefficient usually rises further than these do.", "The full quasi-harmonic approximation, which lets the crystal soften as it swells and here, as a simplification, takes each frequency as a straight line in the strain, is no surer than the first order.", "In our test, a finer set of wavevectors typically moved the Grüneisen parameter of a group of modes by under 0.1, but by up to 0.4, and its mean frequency by up to 6%.", "The listed modes are at the volume of 0 K, and their Grüneisen parameters are for pressure from all sides. A single mode's is less sure than a group's, above all at a low frequency.", "In a metal the axes are much less sure than their mean.", "Left out are defects, melting and other changes of phase, and any anharmonicity beyond the modes' shift with strain.", "A mean coefficient is over the directions, and at one temperature unless a range is named. The bulk moduli are Reuss's bound. Those at 0 and 300 K are the static lattice's at those temperatures' volumes, so they have only the softening that comes from swelling. The modes are grouped by frequency, and their Grüneisen parameters are weighted by heat capacity. Those, the thermal pressures and any compliances are at the volume of 0 K with zero-point motion, and the mean coefficient is the thermal pressure over three times the modulus there.", "Wavevectors q are in the reciprocal axes of the conventional cell."], "values": {"mean_linear_expansion_at_300_K_1e-6_per_K": 9.3, "expansion_by_axis_at_300_K_1e-6_per_K": {"a": 9.9, "b": 10.9, "c": 7.2}, "thermal_pressure_by_axis_at_300_K_MPa_per_K": {"a": 3.7, "b": 3.8, "c": 3.4}, "compliances_at_0_K_per_TPa": {"S11": 6.63, "S22": 6.84, "S33": 4.41, "S12": -2.99, "S13": -0.97, "S23": -1.1}, "mean_linear_expansion_by_temperature_1e-6_per_K": {"100 K": 5.9, "200 K": 8.6, "300 K": 9.3, "400 K": 9.6, "500 K": 9.8, "700 K": 10.0, "1000 K": 10.1, "1300 K": 10.2}, "mean_linear_expansion_from_300_to_1000_K_1e-6_per_K": 9.9, "fully_quasi_harmonic_expansion_at_300_K_1e-6_per_K": 9.8, "electrons_part_of_expansion_1e-6_per_K": 0.1, "mean_gruneisen_parameter_at_300_K": 1.74, "mean_frequency_by_third_of_the_modes_cm-1": {"lowest": 116, "middle": 178, "highest": 235}, "gruneisen_parameter_by_third_of_the_modes": {"lowest": 1.7, "middle": 1.8, "highest": 1.8}, "part_of_mean_expansion_by_third_of_the_modes_1e-6_per_K": {"lowest": 3.1, "middle": 3.1, "highest": 3.0}, "thermal_pressure_at_300_K_MPa_per_K": 3.6, "zero_point_swelling_percent_of_volume": 0.38, "volume_at_300_K_Å3_per_atom": 18.98, "density_at_300_K_g_per_cm3": 7.17, "static_bulk_modulus_GPa": 131, "bulk_modulus_at_0_K_GPa": 129, "bulk_modulus_at_300_K_GPa": 126, "heat_capacity_at_constant_pressure_at_300_K_J_per_K_mol_atoms": 23.9, "specific_heat_at_300_K_J_per_g_K": 0.292, "electrons_part_of_heat_capacity_J_per_K_mol_atoms": 0.2, "calculated_wavevectors": [{"at": "q = (1/2, 0, 0)", "percent_of_zone": 25.0, "modes_as_cm-1_and_gruneisen_parameter": [[71, 1.5], [71, 1.5], [93, 2.0], [93, 2.0], [108, 1.7], [108, 1.7], [131, 2.0], [131, 2.0], [132, 2.2], [132, 2.2], [139, 1.8], [139, 1.8], [207, 1.9], [207, 1.9], [209, 1.71], [209, 1.71], [222, 1.44], [222, 1.44], [240, 1.83], [240, 1.83], [240, 1.93], [240, 1.93], [243, 1.65], [243, 1.65]]}, {"at": "q = (1/2, 0, 1/2)", "percent_of_zone": 25.0, "modes_as_cm-1_and_gruneisen_parameter": [[95, 1.1], [95, 1.1], [114, 1.6], [114, 1.6], [115, 2.6], [115, 2.6], [122, 1.9], [122, 1.9], [155, 1.9], [155, 1.9], [166, 2.0], [166, 2.0], [194, 1.77], [194, 1.77], [210, 1.75], [210, 1.75], [221, 1.75], [221, 1.75], [231, 1.88], [231, 1.88], [232, 1.55], [232, 1.55], [238, 1.89], [238, 1.89]]}, {"at": "q = (1/2, 1/2, 0)", "percent_of_zone": 25.0, "modes_as_cm-1_and_gruneisen_parameter": [[110, 1.5], [110, 1.5], [110, 1.5], [110, 1.5], [132, 1.5], [132, 1.5], [132, 1.5], [132, 1.5], [154, 1.9], [154, 1.9], [154, 1.9], [154, 1.9], [206, 1.57], [206, 1.57], [206, 1.57], [206, 1.57], [227, 1.72], [227, 1.72], [227, 1.72], [227, 1.72], [250, 1.92], [250, 1.92], [250, 1.92], [250, 1.92]]}, {"at": "q = (1/2, 1/2, 1/2)", "percent_of_zone": 25.0, "modes_as_cm-1_and_gruneisen_parameter": [[131, 1.4], [131, 1.4], [131, 1.4], [131, 1.4], [137, 1.5], [137, 1.5], [137, 1.5], [137, 1.5], [159, 1.8], [159, 1.8], [159, 1.8], [159, 1.8], [199, 1.71], [199, 1.71], [199, 1.71], [199, 1.71], [226, 1.76], [226, 1.76], [226, 1.76], [226, 1.76], [241, 1.95], [241, 1.95], [241, 1.95], [241, 1.95]]}]}, "structure": {"cell": {"a": 7.103, "b": 3.916, "c": 5.408}, "sites": [["Zr", "4c", 0.1773, 0.25, 0.1314], ["Ge", "4c", 0.0476, 0.25, 0.6531]], "relaxed_in": "r²SCAN", "starting_structure": "a calculated one from the Materials Project"}, "ground_state": {"method": "r²SCAN", "program": "dft", "energy_above_hull_meV_per_atom": 0, "magnetic_order": "none"}, "notes_on_the_results": {"notes": ["The wavevectors were chosen by the learned potentials PET-OMAD and PET-MAD, which give 13.4 and 9.2 × 10⁻⁶/K for the mean coefficient, on structures that the potentials relaxed and DFT didn't. To judge by them, this set may miss the mean coefficient by 0.4 × 10⁻⁶/K, and an axis by 1.2.", "No mode at these wavevectors has a negative Grüneisen parameter.", "In DFT the crystal has no imaginary mode at the wavevectors that were calculated for these numbers, near the volume that zero-point motion gives it. The electrons are smeared by 0.25 eV, which can hide an instability that comes from states near the Fermi level. The crystal is stable throughout the zone in the learned potentials PET-OMAD, PET-MAD and PET-OMat, on structures that the potentials relaxed and DFT didn't.", "A separate calculation of its harmonic spectrum, by frozen waves, found no imaginary mode at its own wavevectors."]}, "run_times": {"this_property": ["The learned potential PET-OMAD, relaxation, and quasi-harmonic phonons in supercells (8-atom unit cell): 67 s on 4 vCPUs (Intel Xeon).", "The learned potential PET-MAD, relaxation, and quasi-harmonic phonons in supercells (8-atom unit cell): 98 s on 4 vCPUs (Intel Xeon).", "The learned potential PET-OMat, relaxation, and quasi-harmonic phonons in supercells (8-atom unit cell): 75 s on 4 vCPUs (Intel Xeon).", "r²SCAN single point, 24 runs (8 atoms, 600 k-points): 18 to 43 s each on 4 vCPUs (AMD EPYC), summing to 14 min.", "r²SCAN single point, 84 runs (16 atoms): from 19 s to 51 s (both of those: 90 k-points) on 16 vCPUs, summing to 32 min.", "Together these used 9.8 vCPU-hours."]}}